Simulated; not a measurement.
{"formula": "ZnGaON", "space_group": "Pca2_1", "property": "point defect", "of": {"defect": "C on O's site"}, "method": {"name": "r²SCAN supercell at one k-point, searched from several starting structures in PBEsol, relaxed in VASP, given its energies by single points in our DFT code, corrected for its size, and set against HSE06's band edges", "program": "VASP 6.6.1 for the supercells' structures, with our DFT code for their energies, our DFT code for the band edges and the permittivity, and pydefect 0.10.1 for the correction", "known_error": "Twenty-four acceptors' levels were 0.26 eV from measured ones on average, and mostly too deep; formation energies were 0.5 eV off for Schottky and Frenkel pairs, nearly all in halides, and a like calculation of neutral oxygen vacancies was 0.8 eV off. All those tests but the oxygen vacancies' had VASP's energies for the supercells, and not our DFT code's. The cells weren't relaxed again in our DFT code, which would usually change the energies only slightly. A capture's relaxation and emission peak are more sensitive to that."}, "notes": ["Charges from +4 to −2 were calculated, in a supercell of 64 atoms whose images lie 10.0 Å apart. There, at one mean-value k-point, away from Γ, VASP relaxed 25 defect structures with PBEsol, and then, with r²SCAN, the best at each charge that the defect held. A relaxation stops, often at its first step in the second functional, once it is predicted to gain under 4 meV more in the first or 8 meV in the second, and that gain is counted. One that runs out of steps may have up to 50 meV left. The size correction (after Kumagai and Oba) uses a static permittivity of 9.0 to 10.6 by axis.", "The remaining notes are on the crystal's structure and ground state.", "The gap of an oxide of Zn, Cd, In or tetravalent Sn in r²SCAN is often half the real one."], "caution": "Some of these results are doubtful; see the notes after them.", "values": {"host_band_gap_eV": 2.68, "stable_charges": null, "transition_levels": [{"charges": "+4/+3", "above_valence_band_eV": 0.03, "below_conduction_band_eV": 2.65}, {"charges": "+3/+1", "above_valence_band_eV": 0.42, "below_conduction_band_eV": 2.25}, {"charges": "+1/0", "above_valence_band_eV": 0.99, "below_conduction_band_eV": 1.68}, {"charges": "0/-1", "above_valence_band_eV": 1.76, "below_conduction_band_eV": 0.91}, {"charges": "-1/-2", "above_valence_band_eV": 2.57, "below_conduction_band_eV": 0.1}], "formation_energy_with_fermi_level_at_valence_band_top_eV": {"+4": 2.45, "+3": 2.48, "+2": 3.17, "+1": 3.32, "0": 4.31, "-1": 6.08, "-2": 8.65}, "formation_energy_with_fermi_level_in_mid_gap_eV": 4.31, "growth_for_these_energies": {"chemical_potentials_from_elements_at_0_K_eV": {"C": 0.0, "O": -3.27}, "in_equilibrium_with": ["elemental C", "elemental Zn", "solid GaN from the Materials Project", "solid ZnO from the Materials Project", "solid ZnGa₂O₄ from the Materials Project"]}, "unpaired_electrons": {"+4": 0, "+3": 1, "+1": 3, "0": 2, "-1": 1, "-2": 0}}, "structure": {"cell": {"a": 5.561, "b": 6.41, "c": 5.206}, "sites": [["Zn", "4a", 0.0792, 0.1336, 0], ["Ga", "4a", 0.0876, 0.6168, 0.0008], ["O", "4a", 0.0735, 0.1325, 0.3904], ["N", "4a", 0.0905, 0.6184, 0.3694]], "relaxed_in": "r²SCAN", "starting_structure": "a calculated one from the Open Quantum Materials Database"}, "ground_state": {"method": "r²SCAN", "program": "our DFT code", "energy_above_hull_meV_per_atom": 10, "magnetic_order": "none"}, "notes_on_the_results": {"notes": ["Aligned by the mean electrostatic potential, HSE06's valence-band top lies 0.64 eV below r²SCAN's, and its conduction-band bottom 0.32 eV above r²SCAN's, whose gap is 1.72 eV with the supercell's settings. Unless it is said below, a deep level stays put while those edges move, so its depth changes by that edge's shift.", "The formation energies and levels are from single points in our DFT code with r²SCAN, at the same k-point, on the structures that VASP relaxed: the perfect cell's and the defect's at charges of +4, +3, +2, +1, 0, −1 and −2, and also as the trapped hole distorts it. The elements' energies are our DFT code's too, as the chemical potentials are. The structures, the spins, the orbitals that decide which states count and the relaxation that follows a capture are VASP's. So are r²SCAN's own gap and band edges above.", "The level (+3/+1) takes more than one electron at once (negative U), and there the charge +2 lies 0.27 eV higher.", "At a charge of −2, it has 1 Ga at 1.89 Å and 3 Zn at 1.90 to 1.94 Å, where O had 1 Ga at 1.93 Å and 3 Zn at 1.99 to 2.03 Å. At a charge of −1, with one unpaired electron and 58% of the atoms' spin on one C and one Zn, it has 3 Zn at 1.93 to 1.99 Å and 1 Ga at 1.93 Å, where O had 1 Ga at 1.93 Å and 3 Zn at 1.99 to 2.03 Å. At a charge of 0, with two unpaired electrons and 43% of the atoms' spin on one C, it has 1 Ga at 1.97 Å and 3 Zn at 1.99 to 2.04 Å, where O had 1 Ga at 1.93 Å and 3 Zn at 1.99 to 2.03 Å. At a charge of +1, with three unpaired electrons and 41% of the atoms' spin on one C, it has 3 Zn at 2.04 to 2.08 Å and 1 Ga at 2.06 Å, where O had 1 Ga at 1.93 Å and 3 Zn at 1.99 to 2.03 Å. At a charge of +3, with one unpaired electron and 60% of the atoms' spin on one C and one O, it has 1 O at 1.24 Å and 1 Zn at 2.09 Å, where O had 1 Ga at 1.93 Å and 3 Zn at 1.99 to 2.03 Å (of which 2 Zn are now 2.44 to 2.81 Å away and 1 Ga is now 2.18 Å away), and lies 0.3 Å off the site, and one O atom has moved 1.7 Å towards the defect's site.", "By these energies the crystal can't form from N₂ and O₂ at 1000 K and 1 bar (−1.03 eV for N and −1.10 eV for O), so the growth that needs the least of those gases is taken, whether or not it is the best.", "That near the valence-band top, and at so high a charge, (+4/+3) may not lie in the gap at all, given the error of the correction for the cell's size. That near the conduction-band bottom, and at so high a charge, (−1/−2) may not lie in the gap at all, given the error of the correction for the cell's size.", "Where this defect's charge is +4, +3 or +2, an atom has left its site, or a carrier lies some way off, so the defect has no clear centre. The size correction's point charge is then put at whichever of several places, among the defect's parts, makes the correction largest. One point charge describes so extended a defect only roughly, so those energies and their levels are less sure.", "The size correction reaches 3.3 eV, so the energy at a charge of +4 and +3 is less sure. The level (+4/+3) lies inside r²SCAN's own valence band, and would leave the gap if it moved with that edge to HSE06's. The level (+3/+1) lies inside r²SCAN's own valence band, and would leave the gap if it moved with that edge to HSE06's. The level (−1/−2) lies inside r²SCAN's own conduction band, and would leave the gap if it moved with that edge to HSE06's. Its structure at a charge of +4 isn't described here, and may differ by bonds that are broken or made. No charge more positive than +4 was calculated, though it may reach one, so a level may be missing, and the formation energy too high. Each charge's spin was chosen at a k-point that splits degenerate levels, and in PBEsol unless another came close there, so a higher one may be the true one. Only the nearest neighbours are listed, so longer bonds may be left out. HSE06 often makes so wide a gap too narrow, by a few tenths of an eV or, in the widest, by over 2 eV, so levels may lie further from one edge or both than is given, and one just inside the true gap may be missed. The edges' error also passes into the formation energies of charged states, and of those with a shallow or localised carrier.", "With two or more holes, this defect may have a lower structure than the search found, since the atoms around it can then bond or move in more ways than were tried. So the values that this is likeliest to change aren't given, and the others are for the structures that were found.", "The remaining notes are on the crystal's structure and ground state.", "The crystal lies 10 meV per atom above another structure of this formula, one from our own calculations in space group P3m1."]}, "run_times": {"this_property": ["Our DFT code, r²SCAN single point (16 atoms, 48 k-points): 11 s on 4 vCPUs (AMD EPYC).", "Our DFT code, HSE06 single point (16 atoms, 54 k-points): 50 s on 16 vCPUs (AMD EPYC).", "Our DFT code, r²SCAN single point with band energies (16 atoms, 108 k-points, bands at 4 k-points): 19 s on 4 vCPUs (AMD EPYC).", "Our DFT code, r²SCAN DFPT Γ-point phonons, permittivity and Born charges with their ground state (16 atoms, 96 k-points, further k-points of its own for the field's response): 70 s on 16 vCPUs (AMD EPYC).", "pydefect, finite-size charge corrections, 33 runs: 2 to 3 s each on 4 vCPUs (AMD EPYC), summing to 79 s.", "Our DFT code, r²SCAN single point, 9 runs (64 atoms, 1 k-point): from 25 s to 90 s (spin-polarised, charged cell) on 4 vCPUs (Intel Xeon), summing to 7.5 min.", "Our DFT code, r²SCAN single point with band energies (16 atoms, 108 k-points, bands at 14 k-points): 31 s on 4 vCPUs (Intel Xeon).", "Its runs, timed or not, include those on the perfect crystal, and any on an element, but not those behind its hull of competing phases."]}}